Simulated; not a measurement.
{"formula": "Sc5Ga3", "space_group": "P6_3/mcm", "property": "relaxed structure and ground state", "method": {"name": "B3LYP", "program": "dft", "in_general": "The crystal is relaxed with density functional theory in a plane-wave PAW code, using B3LYP, a hybrid functional that was fitted to molecules, with a fifth of exact exchange, with spin. DFT starts from a learned potential's guess (PET-MAD or PET-OMat) where that lies near the starting structure, and from the starting structure too where the guess goes far. A few collinear magnetic orders are tried wherever a moment survives, and the relaxation keeps the starting symmetry unless such an order lowers it. All this is at 0 K, for perfectly ordered crystals, without zero-point energy, spin–orbit coupling, a Hubbard U or long-range dispersion forces. Here r²SCAN relaxes each crystal first and searches its magnetic orders. B3LYP then relaxes it again on a coarser k-mesh, and its energy is corrected to the usual mesh by the change that r²SCAN shows between the two. In HSE06, where we tested it, that leaves an error of about 2 meV per atom in an insulator, and up to 20 in a metal. Where both functionals give a crystal no moments and a gap of over 0.15 eV, and r²SCAN shows that the coarser mesh displaces its structure, that is corrected in the same way."}, "values": {"volume_Å3_per_atom": 21.8, "density_g_per_cm3": 4.13, "formation_energy_eV_per_atom": -0.581, "magnetic_order": "none"}, "structure": {"cell": {"a": 8.116, "c": 6.114}, "sites": [["Sc", "4d", "1/3", "2/3", 0], ["Sc", "6g", 0.2639, 0, 0.25], ["Ga", "6g", 0.6171, 0, 0.25]], "relaxed_in": "B3LYP", "starting_structure": "a calculated one from the Materials Project", "before_relaxation": {"space_group": "P6_3/mcm", "cell": {"a": 8.092, "c": 5.948}, "sites": [["Sc", "4d", "1/3", "2/3", 0], ["Sc", "6g", 0.2447, 0, 0.25], ["Ga", "6g", 0.603, 0, 0.25]]}}, "notes_on_the_results": {"notes": ["Relaxed Sc₅Ga₃: space group P6_3/mcm, 16 atoms in the primitive cell, 21.80 Å³ per atom, 4.13 g/cm³", "Neighbours: Sc1 has 6 Ga at 2.95 Å and 8 Sc (2 at 3.06 and 6 at 3.39 Å). Sc2 has 5 Ga (2 at 2.75, 1 at 2.87 and 2 at 3.21 Å) and 4 Sc at 3.39 Å. Ga has 9 Sc at 2.75 to 3.21 Å. The shortest Ga–Ga distance is 3.60 Å.", "Formation energy: −0.581 eV per atom, from hcp Sc (space group P6_3/mmc, ferromagnetic in the lowest state that our search found in B3LYP, unlike the real metal) and α-Ga (space group Cmce).", "Magnetism: no moments. No lower state with moments came from a search in r²SCAN.", "r²SCAN had relaxed the crystal to 21.00 Å³ per atom.", "Band gap (B3LYP): no result, since the search for the band edges couldn't be completed."]}, "run_times": {"this_calculation": ["The learned potential PET-MAD, first guess at the structure, which DFT may not use (16 atoms): 12 s on 4 vCPUs (Intel Xeon).", "r²SCAN single point, 11 runs (16 atoms): from 8 s (45 k-points) to 52 s (150 k-points, spin-polarised, light settings) on 4 vCPUs (AMD EPYC), summing to 4.5 min.", "r²SCAN single point, 9 runs (spin-polarised, light settings): from 19 s (16 atoms, 150 k-points) to 81 s (32 atoms, 108 k-points) on 16 vCPUs (AMD EPYC), summing to 7.3 min.", "r²SCAN relaxation, 2 runs (16 atoms, 150 k-points, spin-polarised, 6 steps): 22 to 34 s each on 16 vCPUs (AMD EPYC).", "B3LYP relaxation (16 atoms, 45 k-points, 13 steps): 5.5 min on 16 vCPUs (AMD EPYC).", "r²SCAN single point with band energies (16 atoms, 175 k-points, bands at 78 k-points): 18 s on 16 vCPUs (Intel Xeon).", "B3LYP single point (16 atoms, 80 k-points): 1.7 min on 16 vCPUs (AMD EPYC).", "B3LYP single point with band energies, stopped by an error, 2 runs (16 atoms, 80 k-points, bands at 8 k-points): 1.8 to 1.9 min each on 16 vCPUs (AMD EPYC).", "Together these used 5.5 vCPU-hours."]}}